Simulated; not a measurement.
{"series": "Exchange of X in VX4 with HF, in the gas", "what_changes": "the ligand X", "about": "These values are gathered from the members' own records, and the series may have further members that aren't given here. A pair of members is compared in the methods that have both. The methods disagree on it if two put it in opposite orders, each by more than any stated margin, and it's otherwise too close to tell if one is within that margin. Signs are counted likewise. A percentage is null where the mean size is within the margin. Agreement between methods doesn't show that they're right.", "quantities": [{"quantity": "the reaction's enthalpy at 298 K, in kJ/mol", "methods_and_checks": ["Single points, in Gaussian bases, on PBE0-D3(BJ) structures, with shared vibrational and spin–orbit terms. CCSD(T) is in a triple-zeta basis, with MP2's correction to quadruple zeta. A member may never have been made. The check that follows covers only the members that are marked as within it. On 30 measured exchange enthalpies (nearly all the mean, per ligand, of replacing all of a centre's halides, methyls or hydrides with HF or water), ωB97M-V is off by a mean of 5 kJ/mol (11%), and passes the marks that were set beforehand."], "members": [{"member": "VCl4 (X = Cl)", "ωB97M-V": -15.8, "PBE0-D3(BJ)": -6.9, "r²SCAN-D4": -13.6, "ωB97M(2)": -4.7, "CCSD(T)": -3.1}, {"member": "V(NMe2)4 (X = NMe2, dimethylamido)", "ωB97M-V": -79.3, "PBE0-D3(BJ)": -74.4, "r²SCAN-D4": -81.9, "ωB97M(2)": -71.9}, {"member": "V(NEtMe)4 (X = NEtMe, ethylmethylamido)", "ωB97M-V": -80.4, "PBE0-D3(BJ)": -76.1, "r²SCAN-D4": -85.1, "ωB97M(2)": -73.1}], "agreement": {"margin": 4.0, "all methods": {"on_each_member's_sign": {"agree": 2, "disagree": 0, "too_close_to_tell": 1}, "on_each_pair's_order": {"agree": 2, "disagree": 0, "too_close_to_tell": 1}}, "PBE0-D3(BJ) against ωB97M-V": {"on_each_member's_sign": {"agree": 3, "disagree": 0}, "on_each_pair's_order": {"agree": 2, "disagree": 0, "too_close_to_tell": 1}, "mean_difference": 6.03, "mean_absolute_difference_as_percent_of_the_mean_size": 10.3, "mean_absolute_difference_in_changes_between_members_as_percent_of_their_mean_size": 7.1}, "r²SCAN-D4 against ωB97M-V": {"on_each_member's_sign": {"agree": 3, "disagree": 0}, "on_each_pair's_order": {"agree": 2, "disagree": 0, "too_close_to_tell": 1}, "mean_difference": -1.7, "mean_absolute_difference_as_percent_of_the_mean_size": 5.4, "mean_absolute_difference_in_changes_between_members_as_percent_of_their_mean_size": 10.7}, "ωB97M(2) against ωB97M-V": {"on_each_member's_sign": {"agree": 3, "disagree": 0}, "on_each_pair's_order": {"agree": 2, "disagree": 0, "too_close_to_tell": 1}, "mean_difference": 8.6, "mean_absolute_difference_as_percent_of_the_mean_size": 14.7, "mean_absolute_difference_in_changes_between_members_as_percent_of_their_mean_size": 5.9}}}, {"quantity": "the saddle point's enthalpy over the separate reactants at 298 K, in kJ/mol", "methods_and_checks": ["Single points, in Gaussian bases, on PBE0-D3(BJ) structures, with shared vibrational and spin–orbit terms. CCSD(T) is in a triple-zeta basis, with MP2's correction to quadruple zeta. A member may never have been made. The check that follows covers only the members that are marked as within it. A check on 9 measured activation energies (of β-hydride elimination from alkyls of B, Al and Ga, and of the decay of SiH4, Si2H6 and GeH4) missed its marks, as only 5 gave a saddle in PBE0. With ωB97M-V added for such saddles, 9 of the same cases give one, and ωB97M-V is off by a mean of 10 kJ/mol (6.3%), and most on Si2H6, whose saddle lies under its products. Its changes between like molecules are 83% off, and too few are clear for a verdict. Any complex of the two reactants isn't calculated here. Where a Lewis acid meets a base such as NH3 or H2O, the barrier from their complex can be higher by 100 kJ/mol or more."], "members": [{"member": "VCl4 (X = Cl)", "ωB97M-V": 42.9, "PBE0-D3(BJ)": 39.6, "r²SCAN-D4": 27.2, "ωB97M(2)": 47.0, "CCSD(T)": 49.8}, {"member": "V(NMe2)4 (X = NMe2, dimethylamido)", "note": "The saddle lies below the separate reactants, which first bind to each other.", "ωB97M-V": -34.1, "PBE0-D3(BJ)": -38.3, "r²SCAN-D4": -46.9, "ωB97M(2)": -36.1}, {"member": "V(NEtMe)4 (X = NEtMe, ethylmethylamido)", "note": "The saddle lies below the separate reactants, which first bind to each other.", "ωB97M-V": -34.1, "PBE0-D3(BJ)": -37.2, "r²SCAN-D4": -45.8, "ωB97M(2)": -35.8}], "agreement": {"margin": 4.0, "all methods": {"on_each_member's_sign": {"agree": 3, "disagree": 0}, "on_each_pair's_order": {"agree": 2, "disagree": 0, "too_close_to_tell": 1}}, "PBE0-D3(BJ) against ωB97M-V": {"on_each_member's_sign": {"agree": 3, "disagree": 0}, "on_each_pair's_order": {"agree": 2, "disagree": 0, "too_close_to_tell": 1}, "mean_difference": -3.53, "mean_absolute_difference_as_percent_of_the_mean_size": 9.5, "mean_absolute_difference_in_changes_between_members_as_percent_of_their_mean_size": 1.4}, "r²SCAN-D4 against ωB97M-V": {"on_each_member's_sign": {"agree": 3, "disagree": 0}, "on_each_pair's_order": {"agree": 2, "disagree": 0, "too_close_to_tell": 1}, "mean_difference": -13.4, "mean_absolute_difference_as_percent_of_the_mean_size": 36.2, "mean_absolute_difference_in_changes_between_members_as_percent_of_their_mean_size": 5.2}, "ωB97M(2) against ωB97M-V": {"on_each_member's_sign": {"agree": 3, "disagree": 0}, "on_each_pair's_order": {"agree": 2, "disagree": 0, "too_close_to_tell": 1}, "mean_difference": 0.133, "mean_absolute_difference_as_percent_of_the_mean_size": 7.0, "mean_absolute_difference_in_changes_between_members_as_percent_of_their_mean_size": 7.9}}}]}